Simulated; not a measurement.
{"formula": "CsBeScSe3", "space_group": "Cmcm", "property": "spin–orbit splittings at the band edges", "method": {"name": "r²SCAN with spin–orbit coupling", "program": "dft", "known_error": "In our tests on 11 semiconductors with no atom heavier than tellurium, r²SCAN's split-off energies were typically 5% under the measured ones (in Carrier and Wei, arXiv:cond-mat/0403409), while its gaps are usually too narrow, and its spin splittings have had only one test against measurement (Sakano et al., arXiv:1205.3005)."}, "notes": ["The bands, and so the gap, were made self-consistent with spin–orbit coupling, with no atom moved.", "The crystal has an inversion, which with time reversal keeps every level twofold, so no band's spins are split.", "Coordinates of k are in the reciprocal axes of the conventional cell.", "The remaining notes are on the crystal's structure and ground state.", "The gap in r²SCAN+rVV10 is typically 20 to 30% too narrow, by our tests."], "structure": {"cell": {"a": 3.864, "b": 15.814, "c": 10.293}, "sites": [["Cs", "4c", 0, 0.2616, 0.25], ["Be", "4c", 0, 0.5387, 0.25], ["Sc", "4a", 0, 0, 0], ["Se", "4c", 0, 0.9521, 0.25], ["Se", "8f", 0, 0.3885, 0.565]], "relaxed_in": "r²SCAN+rVV10", "starting_structure": "a calculated one, made by putting other elements into a structure from the Materials Project or the Crystallography Open Database and relaxing it with the learned potential PET-OMat"}, "values": {"r²SCAN_gap_without_the_coupling_eV": 1.97, "r²SCAN_gap_with_the_coupling_eV": 1.89, "valence_top_at": "Γ", "conduction_bottom_at": "zone-boundary point k = (0, 1, 0)", "valence_spin_splitting_meV": 0, "valence_spin_splitting_coefficient_α_eV_Å": 0, "conduction_spin_splitting_meV": 0, "conduction_spin_splitting_coefficient_α_eV_Å": 0}, "ground_state": {"method": "r²SCAN+rVV10", "program": "dft", "energy_above_hull_meV_per_atom": 0, "magnetic_order": "none"}, "notes_on_the_results": {"notes": ["Without the coupling, neither edge is a threefold level that lies clear of the other bands, so no split-off energy is given."]}, "run_times": {"this_property": ["r²SCAN single point, 2 runs (12 atoms): 15 s (48 k-points) and 23 s (120 k-points) on 4 vCPUs (Intel Xeon).", "r²SCAN single point with band energies (12 atoms, 48 k-points, bands at 66 k-points): 10 s on 16 vCPUs (AMD EPYC).", "r²SCAN single point with band energies, 2 runs (12 atoms, 48 k-points): 15 s (bands at 7 k-points) and 24 s (bands at 25 k-points) on 4 vCPUs (Intel Xeon).", "r²SCAN+SOC single point with band energies (12 atoms, 48 k-points, with a search for the band edges over many further k-points): 20 s on 16 vCPUs (Intel Xeon).", "Together these used 13 vCPU-minutes."]}}